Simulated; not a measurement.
{"formula": "K2Zn(NH2)4", "space_group": "P-1", "property": "electric field gradients and quadrupole couplings", "method": {"name": "r²SCAN", "program": "dft", "known_error": "In our tests on 74 crystals, 83 quadrupole couplings of various elements lay typically 10% from the measured ones, and within 25% four times in five, though small ones can be far off."}, "notes": ["The gradients are for atoms at rest. Vzz is the tensor's principal value of largest size. A coupling is the size of eQVzz/h, for the isotope's tabulated quadrupole moment Q (Stone, IAEA, INDC(NDS)-0833, 2021). A site's number counts its element's sites in the structure's order.", "Our tests had no ²H, and no ¹⁴N in a molecule. Where water or a CH₃, NH₃ or NH₄ group turns, a measured coupling is an average, and can be far smaller.", "The remaining notes are on the crystal's structure and ground state.", "The gap in r²SCAN is typically 20 to 30% too narrow, by our tests."], "caution": "Some of these results are doubtful; see the notes after them.", "values": {"sites": {"K1": {"Vzz_1e21_V_per_m2": 1.74, "asymmetry": 0.84, "isotope": "39K", "quadrupole_coupling_size_MHz": 2.54, "highest_NQR_line_MHz": 1.41}, "K2": {"Vzz_1e21_V_per_m2": -0.63, "asymmetry": 0.2, "isotope": "39K", "quadrupole_coupling_size_MHz": 0.915, "highest_NQR_line_MHz": 0.461}, "Zn": {"Vzz_1e21_V_per_m2": -1.65, "asymmetry": 0.36, "isotope": "67Zn", "quadrupole_coupling_size_MHz": 4.88, "highest_NQR_line_MHz": 1.43}, "N1": {"Vzz_1e21_V_per_m2": -6.45, "asymmetry": 0.85, "Vzz_axis": "at 82° to the line to its nearest atom, an H", "isotope": "14N", "quadrupole_coupling_size_MHz": 3.19, "highest_NQR_line_MHz": 3.07}, "N2": {"Vzz_1e21_V_per_m2": -6.3, "asymmetry": 0.88, "Vzz_axis": "at 80° to the line to its nearest atom, an H", "isotope": "14N", "quadrupole_coupling_size_MHz": 3.11, "highest_NQR_line_MHz": 3.02}, "N3": {"Vzz_1e21_V_per_m2": -6.78, "asymmetry": 0.79, "Vzz_axis": "at 81° to the line to its nearest atom, an H", "isotope": "14N", "quadrupole_coupling_size_MHz": 3.35, "highest_NQR_line_MHz": 3.18}, "N4": {"Vzz_1e21_V_per_m2": -6.54, "asymmetry": 0.82, "Vzz_axis": "at 81° to the line to its nearest atom, an H", "isotope": "14N", "quadrupole_coupling_size_MHz": 3.23, "highest_NQR_line_MHz": 3.09}, "H1": {"Vzz_1e21_V_per_m2": 3.74, "asymmetry": 0.11, "isotope": "2H", "quadrupole_coupling_size_MHz": 0.259, "highest_NQR_line_MHz": 0.201}, "H2": {"Vzz_1e21_V_per_m2": 3.77, "asymmetry": 0.11, "isotope": "2H", "quadrupole_coupling_size_MHz": 0.26, "highest_NQR_line_MHz": 0.203}, "H3": {"Vzz_1e21_V_per_m2": 3.77, "asymmetry": 0.1, "isotope": "2H", "quadrupole_coupling_size_MHz": 0.261, "highest_NQR_line_MHz": 0.202}, "H4": {"Vzz_1e21_V_per_m2": 3.72, "asymmetry": 0.1, "isotope": "2H", "quadrupole_coupling_size_MHz": 0.257, "highest_NQR_line_MHz": 0.2}, "H5": {"Vzz_1e21_V_per_m2": 3.78, "asymmetry": 0.1, "isotope": "2H", "quadrupole_coupling_size_MHz": 0.261, "highest_NQR_line_MHz": 0.202}, "H6": {"Vzz_1e21_V_per_m2": 3.82, "asymmetry": 0.1, "isotope": "2H", "quadrupole_coupling_size_MHz": 0.264, "highest_NQR_line_MHz": 0.205}, "H7": {"Vzz_1e21_V_per_m2": 3.8, "asymmetry": 0.11, "isotope": "2H", "quadrupole_coupling_size_MHz": 0.263, "highest_NQR_line_MHz": 0.205}, "H8": {"Vzz_1e21_V_per_m2": 3.73, "asymmetry": 0.11, "isotope": "2H", "quadrupole_coupling_size_MHz": 0.258, "highest_NQR_line_MHz": 0.2}}}, "structure": {"cell": {"a": 6.688, "b": 7.427, "c": 7.888, "alpha": 72.67, "beta": 84.77, "gamma": 63.98}, "sites": [["K", "2i", 0.2036, 0.0639, 0.3203], ["K", "2i", 0.2499, 0.0026, 0.8654], ["Zn", "2i", 0.2845, 0.6003, 0.2306], ["N", "2i", 0.0744, 0.7262, 0.415], ["N", "2i", 0.0986, 0.694, 0.0024], ["N", "2i", 0.4601, 0.2812, 0.3323], ["N", "2i", 0.5039, 0.7343, 0.1812], ["H", "2i", 0.0311, 0.344, 0.5549], ["H", "2i", -0.0027, 0.6196, 0.0349], ["H", "2i", 0.1784, 0.6537, 0.5262], ["H", "2i", 0.2086, 0.6141, 0.9226], ["H", "2i", 0.3886, 0.3484, 0.7098], ["H", "2i", 0.3843, 0.7308, 0.6517], ["H", "2i", 0.4115, 0.2531, 0.4604], ["H", "2i", 0.3995, 0.317, 0.9179]], "relaxed_in": "r²SCAN", "starting_structure": "a calculated one from the Materials Project"}, "ground_state": {"method": "r²SCAN", "program": "dft", "energy_above_hull_meV_per_atom": 0, "magnetic_order": "none"}, "notes_on_the_results": {"notes": ["By Löwdin's projections, N1's p orbital along the axis of Vzz holds 1.80 electrons, and the two across it 1.40 each on average; N3's p orbital along the axis of Vzz holds 1.80 electrons, and the two across it 1.39 each on average; N4's p orbital along the axis of Vzz holds 1.80 electrons, and the two across it 1.40 each on average. These counts move charge from anions to cations, so they compare only between sites with like neighbours, and to about 0.03 electron. In our tests such counts followed large changes of a gradient, but not always those of about 10%.", "Where the asymmetry is near 1, Vzz's sign and axis say little."]}, "run_times": {"this_property": ["r²SCAN single point with electric field gradients (30 atoms, 120 k-points): 15 s on 16 vCPUs (Intel Xeon).", "r²SCAN single point (30 atoms, 120 k-points): 16 s on 16 vCPUs (AMD EPYC).", "Together these used 8.3 vCPU-minutes."]}}